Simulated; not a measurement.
{"material": "amorphous Si₂₆Ge₂₄Te₂₆Se₂₄", "nominal_atomic_percent": {"Ge": 24.0, "Se": 24.0, "Si": 26.0, "Te": 26.0}, "how_its_cells_were_made": "A learned potential (a NEP) cooled 6 melts of about 100 atoms (starting temperature 1200 K) at 0.7 K/ps, under 0.3 GPa, and another, PET-MAD, annealed them. VASP, in r²SCAN+rVV10 without spin, then relaxed each glass's atoms and volume at 0 K. The melts were cooled under a load, which was chosen to bring six trial glasses near their measured densities. So fast a quench leaves more disorder than a real glass has, and the composition may really crystallise or unmix.", "cell": "Number 1 of 6. One cell's values scatter about the glass's.", "atoms_in_the_cell": {"Ge": 24, "Se": 24, "Si": 26, "Te": 26}, "structure": {"method": "A learned potential's quench, last relaxed in r²SCAN+rVV10 by our DFT code.", "cubic_cell_side_angstrom": 14.413, "positions_angstrom": {"Ge": [[12.23, 0.56, 4.42], [3.25, 5.95, 4.52], [12.2, 4.91, 1.16], [11.1, 8.84, 8.61], [12.88, 6.13, 13.52], [5.96, 1.61, 7.26], [6.5, 13.99, 13.23], [10.41, 11.07, 4.75], [11.11, 9.05, 6.1], [1.13, 5.43, 5.61], [9.31, 3.49, 7.7], [13.35, 9.69, 8.91], [1.05, 12.27, 2.72], [1.78, 6.07, 0.96], [13.67, 5.49, 4.04], [5.02, 6.95, 5.92], [10.51, 12.64, 9.26], [10.51, 0.46, 6.36], [12.12, 7.04, 2.65], [3.78, 7.04, 13.82], [6.07, 10.8, 0.74], [13.22, 3.04, 8.74], [10.21, 10.34, 10.37], [11.21, 6.45, 9.03]], "Se": [[3.48, 10.37, 9.04], [12.91, 2.61, 13.35], [7.86, 3.3, 9.57], [2.89, 6.46, 8.35], [7.57, 4.25, 2.4], [11.71, 10.46, 14.16], [5.83, 10.54, 6.01], [13.84, 0.28, 6.35], [1.7, 5.09, 11.8], [4.94, 4.59, 10.63], [9.1, 3.38, 13.45], [10.12, 5.8, 11.08], [5.32, 3.92, 6.89], [3.99, 8.05, 11.55], [2.74, 9.53, 3.59], [1.71, 12.09, 6.11], [12.82, 13.39, 12.53], [1.67, 3.14, 6.05], [5.12, 4.89, 13.86], [6.55, 7.66, 4.05], [2.03, 0.25, 13.09], [5.86, 8.3, 0.29], [14.32, 1.56, 10.29], [6.45, 12.66, 9.18]], "Si": [[0.66, 6.46, 7.74], [13.41, 5.46, 9.21], [8.12, 2.56, 0.97], [13.99, 2.51, 6.57], [5.4, 0.3, 9.31], [0.4, 8.76, 7.31], [2.93, 7.39, 2.7], [2.99, 12.98, 14.34], [12.61, 1.09, 11.69], [4.89, 11.67, 7.77], [8.0, 10.68, 13.57], [6.28, 4.75, 8.79], [9.5, 5.86, 7.44], [10.92, 7.18, 12.73], [11.05, 1.96, 8.38], [3.98, 9.12, 5.59], [5.23, 7.24, 2.29], [9.64, 9.74, 0.53], [2.4, 10.01, 7.05], [3.47, 13.3, 6.95], [0.15, 13.68, 13.98], [11.59, 9.34, 12.13], [3.29, 6.17, 10.55], [11.04, 3.0, 0.24], [14.1, 6.13, 11.4], [5.46, 4.99, 1.7]], "Te": [[4.65, 0.41, 5.32], [9.45, 7.21, 0.35], [10.32, 1.15, 10.67], [3.63, 13.2, 2.28], [5.75, 1.39, 11.56], [1.06, 11.31, 14.39], [8.89, 13.02, 13.27], [12.17, 12.41, 3.43], [0.05, 3.91, 2.1], [6.04, 1.1, 0.94], [12.11, 3.81, 5.43], [13.6, 9.11, 5.15], [8.26, 1.95, 5.82], [13.14, 12.23, 8.8], [14.12, 8.84, 11.37], [3.74, 3.76, 3.11], [9.24, 12.48, 6.66], [7.94, 9.41, 11.36], [10.14, 1.31, 1.87], [9.91, 6.9, 5.17], [14.12, 7.84, 0.74], [8.7, 10.47, 2.78], [4.82, 11.93, 12.91], [2.92, 0.22, 9.02], [14.16, 0.18, 1.82], [7.45, 6.97, 8.44]]}}, "density": {"method": "The volume that VASP's r²SCAN+rVV10 gave after the learned potential's quench.", "known_error": "It was about 4% under the measured density in 32 chalcogenide glasses and films.", "g_per_cm3": 4.26}, "thermal_conductivity": {"method": "Calculated by the harmonic theory of Allen and Feldman, in r²SCAN+rVV10 without spin, by our plane-wave PAW DFT code. That relaxed the cell's atoms again at its volume, to 0.003 eV/Å, and found its force constants by perturbation theory, at 300 eV and Γ. They were interpolated to 4×4×4 wavevectors, with the long-ranged forces of the Born charges. A mode's diffusivity sums its couplings to the others by the heat flux, and we gave that sum's delta function a Gaussian's standard deviation of 0.45 meV, which is four spacings of the lower half of the modes. The modes have Bose–Einstein statistics, and the structure is frozen at every temperature. Anharmonicity, the long free paths of sound waves, any electrons' heat and a film's interfaces are left out.", "known_error": "It usually reads low, and it failed its check on changes. For about 35 chalcogenide glasses and films at room temperature, it gave a median of about 0.75 of the measured value, and 0.6 to 1.15 for eight in ten. Most bulk selenides read about 0.7, as did Ge₂Sb₂Te₅, the best-measured film, while one laboratory's films and two Te-rich glasses mostly read high. It followed the changes among bulk Ge–Ga–Se glasses, but among like tellurides it did worse than assuming none. Other temperatures are unchecked, and many such glasses soften or crystallise below 600 K.", "at_300_k_w_per_m_k": 0.152, "along_x_y_and_z_at_300_k_w_per_m_k": [0.16, 0.139, 0.156], "by_temperature_w_per_m_k": {"100 K": 0.136, "150 K": 0.145, "200 K": 0.149, "250 K": 0.151, "300 K": 0.152, "400 K": 0.153, "500 K": 0.154, "600 K": 0.154}}, "dielectric_response": {"method": "Perturbation theory in r²SCAN+rVV10 by our DFT code, on one shifted k-point, with the ions' part from the harmonic modes at Γ. One soft mode can dominate that part in a cell.", "known_error": "These weren't checked against measurements, and defect levels in a quenched cell's gap can inflate them. In 99 chalcogenide cells the electronic constant was a median 6% above that of a method in VASP, and the static one 9%. In this cell, the program warned that the k-points may be too few for this response.", "electronic_dielectric_constant": 9.98, "static_dielectric_constant": 13.9, "mean_born_charges_e": {"Ge": 1.32, "Se": -1.68, "Si": 1.59, "Te": -1.25}}, "run_times": ["r²SCAN+rVV10 relaxation, perturbation theory with a field and Allen–Feldman sums in our DFT code (100 atoms): 815 s on 16 vCPUs (AMD EPYC)."]}